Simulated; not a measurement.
{"formula": "Sr2CaLaO4", "space_group": "P2/m", "property": "Bader charges", "method": {"name": "r²SCAN, with Bader's analysis of the density", "program": "our DFT code", "known_error": "In our tests on over 100 crystals, our DFT code's and VASP's mean charges of an element differed by 0.01 e in the median, and by about 0.3 e at most, in perchlorates, where our DFT code's match a calculation with all the electrons."}, "notes": ["A Bader charge is not an oxidation state: in a salt it's usually smaller, and in an alloy it also counts how the atoms share the space.", "Our own script averages the atoms' charges, and gives any maximum of the density on a bond between two like atoms of a non-metal or metalloid to those atoms.", "Electrons between the atoms, as in an electride, count as an atom's unless the density has a maximum there."], "values": {"mean_charges_e": {"Sr": 1.42, "Ca": 1.49, "La": 1.75, "O": -1.52}, "mean_basin_volumes_Å3": {"Sr": 17.1, "Ca": 12.5, "La": 20.2, "O": 15.9}}, "structure": {"cell": {"a": 6.203, "b": 3.579, "c": 6.218, "beta": 109.13}, "sites": [["Sr", "1a", 0, 0, 0], ["Sr", "1e", 0.5, 0.5, 0], ["Ca", "1f", 0, 0.5, 0.5], ["La", "1g", 0.5, 0, 0.5], ["O", "2m", 0.242, 0, 0.7337], ["O", "2n", 0.2464, 0.5, 0.2606]], "relaxed_in": "r²SCAN", "starting_structure": "a calculated one from the Alexandria database"}, "ground_state": {"method": "r²SCAN", "program": "our DFT code", "energy_above_hull_meV_per_atom": 85, "magnetic_order": "none"}, "run_times": {"this_property": ["Our DFT code, r²SCAN single point with Bader charges (8 atoms, 686 k-points): 15 s on 16 vCPUs (Intel Xeon)."]}}